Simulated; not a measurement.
{"formula": "Ca4Te3", "space_group": "R-3m", "property": "electric field gradients and quadrupole couplings", "method": {"name": "r²SCAN+rVV10", "program": "dft", "known_error": "In our tests on 74 crystals, 83 quadrupole couplings of various elements lay typically 10% from the measured ones, and within 25% four times in five, though small ones can be far off."}, "notes": ["The gradients are for atoms at rest. Vzz is the tensor's principal value of largest size. A coupling is the size of eQVzz/h, for the isotope's tabulated quadrupole moment Q (Stone, IAEA, INDC(NDS)-0833, 2021). A site's number counts its element's sites in the structure's order.", "Spin–orbit coupling is left out, which can move the gradients at and beside Te. In our tests it moved some heavy elements' by next to nothing, and Bi's in Bi₂Se₃ by over half."], "caution": "Some of these results are doubtful; see the notes after them.", "structure": {"cell": {"a": 4.407, "c": 43.092}, "sites": [["Ca", "6c", 0, 0, 0.1297], ["Ca", "6c", 0, 0, 0.3763], ["Te", "3a", 0, 0, 0], ["Te", "6c", 0, 0, 0.2469]], "relaxed_in": "r²SCAN+rVV10", "starting_structure": "a calculated one from the Alexandria database"}, "values": {"sites": {"Ca1": {"Vzz_1e21_V_per_m2": -1.15, "asymmetry": 0.0, "Vzz_axis": "along c", "isotope": "43Ca", "quadrupole_coupling_size_MHz": 1.14, "highest_NQR_line_MHz": 0.244}, "Ca2": {"Vzz_1e21_V_per_m2": -0.12, "asymmetry": 0.0, "Vzz_axis": "along c", "isotope": "43Ca", "quadrupole_coupling_size_MHz": 0.116, "highest_NQR_line_MHz": 0.025}, "Te1": {"Vzz_1e21_V_per_m2": 2.56, "asymmetry": 0.0}, "Te2": {"Vzz_1e21_V_per_m2": 3.5, "asymmetry": 0.0}}}, "ground_state": {"method": "r²SCAN+rVV10", "program": "dft", "energy_above_hull_meV_per_atom": 70, "magnetic_order": "none"}, "notes_on_the_results": {"notes": ["At Te1 and Te2, a coarser mesh of k-points may change the gradient by up to a quarter, or by 0.04 × 10²¹ V/m² where it is small."]}, "run_times": {"this_property": ["r²SCAN+rVV10 single point with electric field gradients, 2 runs (7 atoms): 10 s (968 k-points) and 16 s (2,000 k-points) on 16 vCPUs (AMD EPYC)."]}}